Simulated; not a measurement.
{"film": "Mo", "face": "Mo(110)", "precursor": "MoCl5", "co_reactants": ["Zn(C2H5)2"], "about": "A calculated cycle of thermal atomic layer deposition (ALD), in growth on one face of the film itself, so it says nothing of nucleation on another material. Its values are calculated, and use a measurement only where they say so. The precursor and the process may never have been tried, and volatility wasn't calculated. * marks an adsorbed species, (g) a gas and (s) a solid. Formulas show which atoms are joined, and no multiple bonds.", "caveat": "In rev-vdW-DF2's tests of this slab with Cl, CO and an adatom, a finer k-mesh than the energies' moved an energy of adsorption by up to 0.03 eV (1.5%), a wider cell (where the site was the same) by 0.02 eV (0.8%), and more held layers by 0.02 eV (0.9%), where the percentages are of those energies' mean size.", "series": ["Thermal ALD on Mo(110) with Zn(C2H5)2, in which the metal's precursor changes", "Thermal ALD on Mo(110) from MoCl5, in which the co-reactant changes", "Thermal ALD from MoCl5 and Zn(C2H5)2, in which the film or its face changes"], "conditions": "MoCl5 at 10 Pa for 2 s, then Zn(C2H5)2 at 100 Pa for 10 s, each followed by 5 s in vacuum.", "method": {"slab": "The slab was cut from the crystal at rev-vdW-DF2's lattice (a = 3.149 Å), and is 6.7 Å thick, with its lowest 50% of atoms held.", "dft": "Plane-wave PAW DFT in our DFT code. Each adsorbed fragment and each step was calculated alone on a slab about 11 to 14 Å wide. Learned potentials proposed poses and paths, and rev-vdW-DF2 gave the structures and the adsorbates' harmonic vibrations. r²SCAN+rVV10, optB88-vdW and RPBE are single points on those. optB88-vdW is close kin to rev-vdW-DF2, so their agreement shows little. RPBE has no dispersion, and can leave a molecule unbound on those structures, which acts as a false barrier to its landing, so its kinetics means little for bulky precursors.", "network": "The steps were listed by rule: the loss of each ligand, the scissions of small fragments, chosen transfers of H and of ligands, and the ways to volatile products. A step outside that list may be faster. A metal complex or silane that any of our cycles doses is taken only in the pose in which it lands, even where a step makes it on the face. Some have a form that is lower by 0.2 to about 2 eV, so such a step can be far too slow. No step here joins C* to C2*, which can matter. The co-reactant by itself runs on all this cycle's steps, which depend on the precursor's ligands, so its own deposit, and whether growth counts as self-limited, can differ greatly between cycles on one face.", "rates": "Harmonic transition-state theory, on the adsorbates' own modes less a saddle's lowest, with those under 50 cm⁻¹ raised to that, and ideal gases with their full entropy. There's no tunnelling, and equivalent paths count once. Diffusion and a molecule's landing in its adsorbed state are assumed to have no barrier. An atom joins or leaves a solid, with no barrier, as a bare adatom. On a flat face a lone one usually lies well above the solid, so the last ligand may leave more easily at a real step or island. A metal atom can also do so with one of the face's O, as at a kink, and in a further run with one halogen. Either can give etching, which may or may not be real. Where DFT's layers of a compound film's own elements, or of Al or Zn, gather into islands, atoms also pass straight between those and the solids, which can speed etching as well as growth, though a step's values are a lone adatom's. Other atoms first have to leave theirs.", "simulation": "Our own mean-field rate equations, with 15 sites a nm² and nothing fitted to measurements, ran from the clean face for up to 100 cycles. Residues can go on building up for thousands, so even a growth that isn't marked as still changing may later fall, or stop. By-products never return, one with a metal, Si or B but no C or H leaves no faster than its vapour pressure in that functional allows (where it isn't also a reactant, and the calculated solids and 100 Pa of O2 can make it up; RPBE's is often many powers of ten above the others', and can give false etching), and the face keeps its structure. In a cycle, residues stay on top and block the face, and a solid that their chemical potentials favour is only noted. The precursor was also run by itself, on the steps that all its cycles on this face share, and once more with its metal's carbides, nitrides, oxides and phosphides free to grow and one atomic layer of the film within reach. Any carbon of its own can also become graphite, with no barrier, in a third such run, and in no other. In those three its own O, and its N except on a nitride, are crowded as its other fragments are. No other solid has a surface of its own, so the model can miss the growth of an oxide that ends a real window. The cycles ended sooner only where they repeated exactly, or were very slow to integrate. Any others are marked as still changing if their deposit varied by over 5% plus 0.005 atoms a nm² in the last 30, unless they swing. A swing's mean can depend on the time steps. Bare foreign adatoms that are under 1e-20 a site name no solid, unless the face also holds islands of them, or bare carbon chains.", "crowding": "A fragment's binding weakens as in DFT's layers of it, or of one with the same two or more atoms other than H, and steeply beyond the densest, which a small cell can make too sharp for a large ligand. Any other, and NH3, is raised by the layer's spreading pressure times its van der Waals footprint, and if it's volatile by at most its binding. Any attraction in DFT's layers is left out, unless single atoms gather into islands. A gas with a calculated vapour pressure counts as volatile above 1e-4 Pa, a sharp switch that can itself start or stop the growth. Only this cycle's own layers lend their curves, so another cycle on this face may crowd the same fragment differently. A molecule that may lie on top of the layer takes almost no room, so one that evaporates slowly can pile up past a layer. A metal complex's saddle is raised as its reactants are, and any other by the mean of its two sides. There are no hydrogen bonds between unlike species, so NH3 and H2O are hindered too much. In 5678 of our rev-vdW-DF2 calculations of a fragment or a saddle in a layer of another, made after this rule was chosen, the mean rise was 0.52 eV, and 0.80 eV by this rule, whose mean error was 0.50 eV (77% of the rises' mean size). 40% of those layers were of O, CO, Cl or F, and 75% on pure metals. A full layer can jam, since a step's products need their whole size in it, which can give a false lack of growth. Growth can be very sensitive to those sizes: making one residue 7% smaller cut one cycle's a hundredfold, and giving fragments that differ only in H their own sizes, in place of one, moved some onsets by over 200 K, in several functionals alike. The model also assumes that H crowds only H, that bare metal atoms crowd only each other, that a co-reactant's own O, N, halogen, Si, B, Al or Zn species crowd only each other (but for O beside a halide or oxide precursor), and that all the rest crowd each other. In DFT's layers those groups do crowd each other. The assumption stands in for a real layer's defects and for reactions on top of it, so the groups' amounts can add up to more than a real face holds. One further run has a single group."}, "checks_against_measurements": ["This model missed our pass mark against published processes (70% of each outcome right, and temperatures within 50 K, better than guessing their median and 75% in order). So did an earlier version, whose cases guided its changes. It ran at its own doses, on flat faces, and is fitted to no case, but wasn't built blind to any. Growth counted, self-limited or not, at any temperature that the paper tried, unless one foreign solid stayed favoured. The figures are rev-vdW-DF2's. Its new cases are too few for a pass. Of 6 processes that grew the metal, it grew it in 3, but all of those are just old cases with one more dose. In 6 that grew an oxide or a nitride, it grew no metal, but nothing else either. For 7 precursors, its temperatures of decomposition were a mean 219 K from the published ones (42% of the absolute temperature; +162 K with its sign), or 120 K (23%; +40 K) if their carbon can become graphite, against 85 K for guessing their median. Many of the published ones are only upper bounds, and one is disputed. On the old cases, which are no test of the changes, it grew the metal in 19 of the 24 that did (RPBE in 4, and rev-vdW-DF2 in 2 if every adsorbate crowds every other), and wrongly in 3 of the 11 that didn't. It was off by 78 K (16%; +58 K) in 18 lowest reported temperatures of growth, against 47 K for guessing, and by 267 K (50%; +255 K) in 8 of decomposition, or 126 K (24%; +37 K) with graphite, against 86 K. Temperatures outside 50 to 650 °C count as those ends, and without graphite 9 of the 15 precursors didn't decompose below 650 °C. Most of the processes that grew the metal burn the ligands of Ru, Rh or Ir, and none confirms the model's growth from a chloride, or of a silicide or an aluminide.", "Against the tabulated enthalpies of 26 whole reactions of 12 precursors (halides, carbonyls and RuO₄), for each molecule of precursor, the mean absolute error was 1.57 eV (47% of the mean size) in rev-vdW-DF2, 1.59 (47%) in r²SCAN+rVV10, 1.94 (57%) in optB88-vdW and 1.76 (52%) in RPBE. Every one was too far uphill in every method, so the methods' spread doesn't show this error. VASP repeated three of them in all but RPBE, and was a further 0.05 to 0.36 eV uphill (2% to 13% of the error). In rev-vdW-DF2, 93 differences between them of over 0.3 eV (5.1 on average) were 15% off, and 95% had the right sign. So rev-vdW-DF2 missed our pass mark (0.5 eV and 15%). For 3 that burn two precursors' ligands, the mean absolute error was 5.53 eV (8.9% of the mean size) in rev-vdW-DF2, 4.46 (7.1%) in r²SCAN+rVV10, 5.67 (9.1%) in optB88-vdW and 4.88 (7.8%) in RPBE. So rev-vdW-DF2 missed our pass mark (the same).", "Against 15 barriers of small molecules on Ru, Rh, Ir and NiAl, derived from measurements (three are those of functionals that match molecular beams, one of them RPBE), the mean absolute error was 0.41 eV (46% of the mean size) in rev-vdW-DF2, 0.50 (55%) in r²SCAN+rVV10, 0.35 (39%) in optB88-vdW and 0.16 (18%) in RPBE. On average rev-vdW-DF2 put the 7 from the gas 0.56 eV (77%) too low, the 5 splittings on the surface 0.29 eV (31%) too low and the 3 recombinations 0.28 eV (22%) too high. In rev-vdW-DF2, 29 differences between them of over 0.2 eV (0.87 on average) were 58% off, and 86% had the right sign. So rev-vdW-DF2 missed our pass mark (0.2 eV and 25%, with differences under 50% off and 85% right in sign). RPBE met it. Trends between faces are barely tested. No measured case had a halogen, a precursor or a large ligand, or was on Mo or a silicide.", "Against 9 binding energies of H, O and small molecules on Ru, Rh and Ir, derived from measurements, the mean absolute error was 0.33 eV (29% of the mean size) in rev-vdW-DF2, 0.49 (43%) in r²SCAN+rVV10, 0.33 (29%) in optB88-vdW and 0.29 (25%) in RPBE. In rev-vdW-DF2, all of them were too strong. RPBE's error is mostly that of NH₃ and two alkanes, which it binds too weakly or not at all. In rev-vdW-DF2, 7 differences between them of over 0.2 eV (0.61 on average) were 25% off, and 100% had the right sign. So rev-vdW-DF2 missed our pass mark (0.2 eV and 25%, with differences under 50% off and 85% right in sign). Trends between faces are barely tested. No measured case had a halogen, a precursor or a large ligand, or was on Mo or a compound."], "this_network": {"fragments": 37, "steps": {"with a saddle": 33, "with no saddle on their lowest proposed path": 3, "with an estimated top": 9, "dropped, since a fragment of theirs falls apart by itself": 10, "left out for want of a value": 2}, "layers": 9, "left_out": ["MoCl* + H* → Mo* + HCl*", "ZnCl* + H* → Zn* + HCl*"]}, "how_steps_are_given": "Each functional's list is the reaction energy and the barrier (electronic, in eV), and log10 of the rate constant per second at 200, 300 and 400 °C. All are for the bare face, and count from reactants that lie apart, so crowding changes them. A rate is the constant times each reactant's coverage, and a landing's is for one site at its dose's pressure. The bonds and the prefactor are rev-vdW-DF2's, and the prefactor goes with the electronic barrier at 300 °C. The lists of fastest steps rank only scissions, chosen transfers and desorption, and not additions or most other reverse steps, which may be faster.", "cycle": {"simulation": "rev-vdW-DF2's at 400 °C", "outcome": "no growth of Mo, with solid C favoured", "route": "A closed route for one unit of film, which doesn't run at any useful rate. It's pieced together from the commonest steps in any of that simulation's cycles, with a preference for taking up a co-reactant and for ordinary by-products.", "net": {"reaction": "MoCl5(g) + 5 Zn(C2H5)2(g) → Mo(s) + 5 Zn(C2H5)Cl(g) + 5 C2H4(g) + 5/2 H2(g)", "electronic energy, and free energy at 200, 300 and 400 °C with each gas at 1 bar, in eV": {"rev-vdW-DF2": [-0.01, -4.91, -5.78, -6.65], "r²SCAN+rVV10": [0.43, -4.48, -5.35, -6.22], "optB88-vdW": [0.03, -4.87, -5.74, -6.61], "RPBE": [-0.52, -5.43, -6.3, -7.17]}, "agreement": "The functionals agree on the sign at 300 °C, where they differ by up to 0.95 eV, or 16% of its mean size.", "by_other_methods": {"about": "Enthalpy at 298 K, partly from measurement. The gases and the solid's free atoms are in each method, in Gaussians, with rev-vdW-DF2's vibrations. The atoms condense by their elements' measured enthalpies of sublimation (CRC Handbook, 2000), and a compound forms from its elements in rev-vdW-DF2. It has no spin–orbit coupling, whose lowering of a heavy atom would put deposition further downhill. No rate or simulation uses it. Against the tabulated enthalpies of 12 reductions of gaseous halides and oxides by H₂, the mean absolute error was 0.46 eV (20% of the mean size) in ωB97M-V, 0.55 (23%) in ωB97M(2) and 0.35 (15%) in CCSD(T). So ωB97M-V missed our pass mark (0.5 eV and 15%). On the 26 reactions by which the slabs' methods were checked, the mean absolute error was 0.72 eV (21% of the mean size) in ωB97M-V, 0.85 (25%) in ωB97M(2) and 0.32 (9.4%) in CCSD(T). On the 3 that burn ligands, the mean absolute error was 1.68 eV (2.7% of the mean size) in ωB97M-V, 1.68 (2.7%) in ωB97M(2) and 0.32 (2.1%) in CCSD(T) (on the 1 that gave a value). No scored case had Rh or Ir.", "enthalpy_at_25_°C_eV": {"CCSD(T)": -2.21, "ωB97M-V": -2.43, "ωB97M(2)": -1.78}}}, "doses": [{"dose": "MoCl5", "sum": "MoCl5(g) → Mo(s) + 5 Cl*", "steps": [{"step": "MoCl5(g) → MoCl5*", "rev-vdW-DF2": [-6.33, 0.0, 3.7, 3.6, 3.6], "r²SCAN+rVV10": [-6.95, 0.0, 3.7, 3.6, 3.6], "optB88-vdW": [-6.17, 0.0, 3.7, 3.6, 3.6], "RPBE": [-4.09, 0.0, 3.7, 3.6, 3.6]}, {"step": "MoCl5* → MoCl2* + 3 Cl*, with no saddle by assumption", "note": "Many starts of MoCl5* fell apart as they relaxed on the learned potential PET-MAD, so the simulation lets it split and rejoin with no saddle, beside any path that has one. DFT didn't test that.", "reaction_energy_eV": {"rev-vdW-DF2": -2.35, "r²SCAN+rVV10": -2.27, "optB88-vdW": -2.41, "RPBE": -2.51}}, {"step": "MoCl2* → MoCl* + Cl*", "rev-vdW-DF2": [0.04, 0.38, 8.8, 9.5, 10.0], "r²SCAN+rVV10": [-0.01, 0.35, 9.1, 9.8, 10.2], "optB88-vdW": [0.06, 0.4, 8.6, 9.3, 9.9], "RPBE": [0.11, 0.49, 7.7, 8.6, 9.2], "bonds_at_the_saddle": "Mo–Cl 2.88 Å", "log10_prefactor": 12.8}, {"step": "MoCl* → Mo* + Cl*", "rev-vdW-DF2": [-0.3, 0.09, 11.7, 11.9, 12.0], "r²SCAN+rVV10": [-0.32, 0.08, 11.8, 12.0, 12.1], "optB88-vdW": [-0.28, 0.09, 11.7, 11.9, 12.0], "RPBE": [-0.19, 0.14, 11.2, 11.5, 11.6], "bonds_at_the_saddle": "Mo–Cl 2.72 Å", "log10_prefactor": 12.7}, {"step": "Mo* → Mo(s)", "reaction_energy_eV": {"rev-vdW-DF2": -1.12, "r²SCAN+rVV10": -1.18, "optB88-vdW": -1.03, "RPBE": -0.99}}]}, {"dose": "Zn(C2H5)2", "sum": "5 Zn(C2H5)2(g) + 5 Cl* → 5 Zn(C2H5)Cl(g) + 5 C2H4(g) + 5/2 H2(g)", "steps": [{"step": "Zn(C2H5)2(g) → Zn(C2H5)2*", "times": "5", "rev-vdW-DF2": [-1.69, 0.0, 4.9, 4.8, 4.8], "r²SCAN+rVV10": [-2.01, 0.0, 4.9, 4.8, 4.8], "optB88-vdW": [-1.71, 0.0, 4.9, 4.8, 4.8], "RPBE": [-0.44, 0.0, 4.9, 4.8, 4.5]}, {"step": "Zn(C2H5)2* → Zn(C2H5)* + C2H5*", "times": "5", "rev-vdW-DF2": [-0.85, 0.04, 12.4, 12.4, 12.4], "r²SCAN+rVV10": [-0.85, 0.09, 11.8, 12.0, 12.1], "optB88-vdW": [-0.76, 0.01, 12.6, 12.6, 12.6], "RPBE": [-0.85, 0.0, 13.0, 13.1, 13.1], "bonds_at_the_saddle": "Zn–C 2.63 Å", "log10_prefactor": 12.7}, {"step": "Zn(C2H5)* + Cl* → Zn(C2H5)Cl(g)", "times": "5", "note": "No minimum was found for Zn(C2H5)Cl*, whose pieces stand for it.", "rev-vdW-DF2": [2.59, 2.59, -10.6, -5.9, -2.7], "r²SCAN+rVV10": [2.86, 2.86, -13.4, -8.3, -4.7], "optB88-vdW": [2.61, 2.61, -10.8, -6.1, -2.8], "RPBE": [1.62, 1.62, -0.2, 2.6, 4.6], "log10_prefactor": 16.9}, {"step": "C2H5* → C2H4* + H*", "times": "5", "rev-vdW-DF2": [-0.55, 0.3, 10.9, 11.3, 11.5], "r²SCAN+rVV10": [-0.61, 0.33, 10.5, 11.0, 11.3], "optB88-vdW": [-0.51, 0.34, 10.5, 10.9, 11.3], "RPBE": [-0.42, 0.35, 10.3, 10.8, 11.1], "bonds_at_the_saddle": "C–H 1.54 Å", "log10_prefactor": 13.9}, {"step": "C2H4* → C2H4(g)", "times": "5", "rev-vdW-DF2": [1.79, 1.79, -2.3, 1.1, 3.4], "r²SCAN+rVV10": [2.04, 2.04, -4.9, -1.0, 1.6], "optB88-vdW": [1.66, 1.66, -0.9, 2.2, 4.4], "RPBE": [0.95, 0.95, 6.7, 8.5, 9.7], "log10_prefactor": 16.9}, {"step": "2 H* → H2*, with no saddle by assumption", "times": "5/2", "note": "Many starts of H2* fell apart as they relaxed on the learned potential PET-MAD, so the simulation lets it split and rejoin with no saddle, beside any path that has one. DFT didn't test that.", "reaction_energy_eV": {"rev-vdW-DF2": 1.01, "r²SCAN+rVV10": 1.13, "optB88-vdW": 0.99, "RPBE": 0.95}}, {"step": "H2* → H2(g)", "times": "5/2", "rev-vdW-DF2": [0.4, 0.4, 10.5, 11.1, 11.6], "r²SCAN+rVV10": [0.49, 0.49, 9.5, 10.3, 10.9], "optB88-vdW": [0.35, 0.35, 11.0, 11.6, 11.9], "RPBE": [0.21, 0.21, 12.6, 12.8, 13.0], "log10_prefactor": 14.7}]}]}, "competing_reactions": {"fastest_steps_of_each_reactant_and_ligand": {"MoCl5*": [{"step": "MoCl5* → MoCl2* + 3 Cl*, with no saddle by assumption", "values": "as above"}, {"step": "MoCl5* → MoCl4* + Cl*", "note": "Its top isn't a converged saddle, but is held where a learned potential's was. In DFT further bonds parted beyond its top.", "rev-vdW-DF2": [-1.35, 0.0, 12.5, 12.5, 12.4], "r²SCAN+rVV10": [-1.32, 0.11, 11.2, 11.4, 11.5], "optB88-vdW": [-1.41, 0.0, 13.0, 12.9, 12.8], "RPBE": [-1.34, 0.0, 13.0, 13.0, 12.9], "log10_prefactor": 12.5}, {"step": "MoCl5* → MoCl5(g)", "rev-vdW-DF2": [6.33, 6.33, -48.5, -36.9, -28.8], "r²SCAN+rVV10": [6.95, 6.95, -55.1, -42.4, -33.4], "optB88-vdW": [6.17, 6.17, -46.8, -35.5, -27.6], "RPBE": [4.09, 4.09, -24.6, -17.2, -12.0], "log10_prefactor": 18.7}], "Zn(C2H5)2*": [{"step": "Zn(C2H5)2* → Zn(C2H5)* + C2H5*", "values": "as above"}, {"step": "Zn(C2H5)2* → Zn(C2H5)2(g)", "rev-vdW-DF2": [1.69, 1.69, -1.0, 2.0, 4.2], "r²SCAN+rVV10": [2.01, 2.01, -4.5, -0.8, 1.7], "optB88-vdW": [1.71, 1.71, -1.2, 1.9, 4.0], "RPBE": [0.44, 0.44, 12.2, 13.0, 13.1], "log10_prefactor": 16.9}], "C2H5*": [{"step": "C2H5* → C2H4* + H*", "values": "as above"}, {"step": "C2H5* → CH3CH* + H*", "rev-vdW-DF2": [-0.35, 0.59, 8.4, 9.3, 9.9], "r²SCAN+rVV10": [-0.38, 0.63, 7.9, 8.9, 9.6], "optB88-vdW": [-0.32, 0.63, 8.0, 8.9, 9.6], "RPBE": [-0.28, 0.63, 8.0, 9.0, 9.6], "bonds_at_the_saddle": "C–H 1.62 Å", "log10_prefactor": 14.5}, {"step": "C2H5* → CH2* + CH3*", "rev-vdW-DF2": [-0.38, 1.25, 1.6, 3.8, 5.4], "r²SCAN+rVV10": [-0.49, 1.35, 0.5, 2.9, 4.6], "optB88-vdW": [-0.35, 1.22, 1.9, 4.1, 5.6], "RPBE": [-0.28, 1.26, 1.4, 3.7, 5.3], "bonds_at_the_saddle": "C–C 2.16 Å", "log10_prefactor": 14.8}]}, "the_precursor_alone": {"about": "One dose and purge of the precursor on the clean face at 400 °C, in rev-vdW-DF2's simulation.", "gases_given_off_less_taken_up_per_nm2": {"MoCl5(g)": -460, "MoCl4(g)": 460, "Cl2(g)": 230, "Cl(g)": 0.0086}, "left_on_each_nm2": {"Cl*": 11}, "doubt": "For its gases to leave at 400 °C, the model's crowding has to weaken their binding: MoCl4's by at least 3.1 eV and Cl2's by at least 3.7 eV. On a real face they may stay, or react in another way.", "one_of_its_routes": "MoCl5(g) → MoCl4(g) + 1/2 Cl2(g)", "steps": [{"step": "MoCl5(g) → MoCl5*", "values": "as above"}, {"step": "MoCl5* → MoCl4* + Cl*", "values": "as above"}, {"step": "MoCl4* → MoCl4(g)", "rev-vdW-DF2": [5.74, 5.74, -42.1, -31.6, -24.3], "r²SCAN+rVV10": [5.91, 5.91, -43.9, -33.1, -25.5], "optB88-vdW": [5.64, 5.64, -41.0, -30.7, -23.5], "RPBE": [3.59, 3.59, -19.2, -12.7, -8.2], "log10_prefactor": 18.9}, {"step": "2 Cl* → Cl2(g)", "times": "1/2", "note": "No minimum was found for Cl2*, whose pieces stand for it.", "rev-vdW-DF2": [6.01, 6.01, -47.2, -36.2, -28.5], "r²SCAN+rVV10": [6.52, 6.52, -52.7, -40.7, -32.3], "optB88-vdW": [6.01, 6.01, -47.2, -36.2, -28.5], "RPBE": [5.07, 5.07, -37.2, -28.0, -21.5], "log10_prefactor": 16.6}]}, "by_thermodynamics": {"about": "Each reactant's most favourable overall reaction by itself or with the film, whatever its rate, among the calculated solids and this network's gases, by rev-vdW-DF2's free energy at 300 °C.", "MoCl5": {"reaction": "3/2 Mo(s) + MoCl5(g) → 5/2 MoCl2(s)", "electronic energy, and free energy at 200, 300 and 400 °C with each gas at 1 bar, in eV": {"rev-vdW-DF2": [-3.11, -1.89, -1.65, -1.41], "r²SCAN+rVV10": [-3.41, -2.19, -1.95, -1.71], "optB88-vdW": [-3.35, -2.12, -1.88, -1.64], "RPBE": [-1.74, -0.52, -0.28, -0.04]}, "agreement": "The functionals agree on the sign at 300 °C, where they differ by up to 1.67 eV, or 116% of its mean size."}, "Zn(C2H5)2": {"reaction": "8 Mo(s) + Zn(C2H5)2(g) → 4 Mo2C(s) + Zn(s) + 5 H2(g)", "electronic energy, and free energy at 200, 300 and 400 °C with each gas at 1 bar, in eV": {"rev-vdW-DF2": [-1.86, -4.88, -5.28, -5.71], "r²SCAN+rVV10": [-1.35, -4.37, -4.78, -5.2], "optB88-vdW": [-1.65, -4.67, -5.07, -5.5], "RPBE": [-0.22, -3.24, -3.64, -4.07]}, "agreement": "The functionals agree on the sign at 300 °C, where they differ by up to 1.64 eV, or 35% of its mean size."}}, "decomposition_in_the_gas": {"method": "Single points in Gaussian bases in our DFT code, on PBE0-D3(BJ) structures, for the single steps that a search with the learned potential OrbMol-v2 found likeliest. Saddles have transition-state theory's rates, and bonds that break without one a ceiling, from rejoining at every collision. The rates are for 10 Pa of the vapour in 100 Pa of N2, and are forward ones alone, so less is lost where the products rejoin. Surfaces, chains and routes of several steps aren't counted, and can be far faster. Against 5 measured rates of silanes' and aluminium alkyls' eliminations at high pressure, the rates were off by a mean factor of 18.1 in ωB97M-V, 19.8 in PBE0-D3(BJ) and 86.0 in r²SCAN-D4. As free-energy barriers, in ωB97M-V, 8 differences between them of over 0.2 eV (0.68 on average) were 29% off, and 100% had the right sign. So ωB97M-V missed our pass mark (tenfold, with differences under 50% off and 85% right in sign). No transition metal's rate was checked, nor the slowing at low pressure. These rates aren't in the simulation.", "MoCl5": {"fastest_at_400_°C": "MoCl5 → MoCl4 + Cl", "log10 of a ceiling on the calculated channels' forward rate per second at 200, 300 and 400 °C": {"ωB97M-V": [-2.2, 0.4, 2.0], "PBE0-D3(BJ)": [-3.7, -0.8, 1.1], "r²SCAN-D4": [-5.9, -2.4, -0.1], "ωB97M(2)": [-4.0, -1.0, 0.9], "CCSD(T)": [-3.0, -0.3, 1.5]}}, "Zn(C2H5)2": {"fastest_at_400_°C": "Zn(C2H5)2 → Zn(C2H5) + C2H5", "doubts": ["The total lacks Zn(C2H5)2 → Zn(CH3CH) + C2H6, which has no rate but may be faster."], "log10 of a ceiling on the calculated channels' forward rate per second at 200, 300 and 400 °C": {"ωB97M-V": [-8.5, -4.7, -1.7], "PBE0-D3(BJ)": [-8.0, -4.0, -0.7], "r²SCAN-D4": [-6.4, -2.9, 0.0], "ωB97M(2)": [-8.7, -5.0, -2.1], "CCSD(T)": [-8.4, -4.7, -2.1]}}}}, "simulated_growth": {"about": "Simulated every 25 °C. Growth is the metal's atoms a nm² in the last cycle, and counts from 0.15. It's unlimited, as in chemical vapour deposition, if it's over 30 or if a dose of the precursor by itself still deposits over a quarter as much after 200 to 1,900 s of it, on the shared steps, which lack any traps or routes that this cycle's add. That deposit may then still be changing, by tenfold or more. What one reactant deposits otherwise is named at about that share, and etching is a net loss of the metal. Such rates assume an endless supply of gas. Self-limited growth needn't be saturated, since the cycle may clear the residues that stop a reactant by itself. A window is where growth is self-limited, the metal's share of the deposit is within 9 at.% of the film's, the precursor doesn't go on depositing with its residues, and no foreign solid is named. One is named only if it's favoured at the end of every dose (in unlimited growth, of the precursor's), among the elements and the incomplete set of compounds, nearly all binary, that were calculated. The face also has to hold over one atom a nm² of each of its foreign elements, even if only in whole ligands, so a solid may be favoured within a window too. Of several, the one that gains most for each of its atoms is named, though another may be more stable. Where the cycles swing, and no solid passes that test in all of them, one that passes it in over half of them is named. All four functionals put every checked deposition from a halide, a carbonyl or RuO4 too far uphill, by about half of its enthalpy's mean size, so a lack of growth, or etching, may be false even where they agree.", "doubt": "MoCl4 or Zn leaves as fast as its vapour pressure in the model allows at 275 to 300 °C in r²SCAN+rVV10; 50 °C in optB88-vdW. That rate is an upper bound, and the pressure can be several powers of ten off, so any etching, onset or end of growth there is unsure.", "rev-vdW-DF2": {"outcomes": {"50 to 200 °C": "no growth of Mo, with solid MoCl2 favoured", "225 to 650 °C": "no growth of Mo, with solid C favoured"}, "°C": [100, 150, 200, 250, 300, 350, 400], "Mo in a cycle": [0, 0, 0, 0, 0, 0, 0], "Mo from the precursor alone": [0, 0, 0, 0, 0, 0, 0], "where_the_layer_swings_from_cycle_to_cycle_so_that_the_last_ones'_mean_is_given": "225 to 250 °C", "at_400_°C_where_the_cycles_give_no_growth": {"left_on_each_nm2": {"C2*": 6.7, "C*": 0.86}}}, "r²SCAN+rVV10": {"outcomes": {"50 to 250 °C": "no growth of Mo, with solid MoCl2 favoured", "275 to 300 °C": "the cycles deposit an excess of the co-reactant's metal, with solid C favoured", "325 to 650 °C": "no growth of Mo, with solid C favoured"}, "°C": [100, 150, 200, 250, 300, 350, 400], "Mo in a cycle": [0, 0, 0, 0, 0, 0, 0], "Zn in a cycle": [0, 0, 0, 0, 7.9, 0, 0], "Mo from the precursor alone": [0, 0, 0, 0, 0, 0, 0], "where_the_layer_swings_from_cycle_to_cycle_so_that_the_last_ones'_mean_is_given": "325 °C", "at_400_°C_where_the_cycles_give_no_growth": {"left_on_each_nm2": {"Zn*": 8.2, "C2*": 7.0, "C*": 0.39}}}, "optB88-vdW": {"outcomes": {"50 °C": "no growth of Mo, with solid C favoured", "75 to 200 °C": "no growth of Mo, with solid MoCl2 favoured", "225 to 650 °C": "no growth of Mo, with solid C favoured"}, "°C": [100, 150, 200, 250, 300, 350, 400], "Mo in a cycle": [0, 0, 0, 0, 0, 0, 0], "Mo from the precursor alone": [0, 0, 0, 0, 0, 0, 0], "at_400_°C_where_the_cycles_give_no_growth": {"left_on_each_nm2": {"C2*": 6.6, "C*": 1.0, "Zn(C2H5)*": 0.2}}}, "RPBE": {"outcomes": {"50 to 350 °C": "no growth of Mo, with solid MoCl2 favoured", "375 to 650 °C": "no growth of Mo, with solid C favoured"}, "°C": [100, 150, 200, 250, 300, 350, 400], "Mo in a cycle": [0, 0, 0, 0, 0, -0.012, 0], "Mo from the precursor alone": [0, 0, 0, 0, 0, 0, -0.21], "at_400_°C_where_the_cycles_give_no_growth": {"left_on_each_nm2": {"C2*": 6.8, "C*": 0.58}}}, "rev-vdW-DF2, if every adsorbate crowds every other": {"50 to 500 °C": "no growth of Mo, with solid MoCl2 favoured", "525 °C": "no growth of Mo", "550 to 575 °C": "etching", "600 to 650 °C": "no growth of Mo, with solid C favoured"}, "rev-vdW-DF2, if a metal atom can join or leave the film with one halogen, as at a kink": {"50 to 200 °C": "no growth of Mo, with solid MoCl2 favoured", "225 to 650 °C": "no growth of Mo, with solid C favoured"}}, "one_simulated_cycle": {"about": "Cycle 5 of rev-vdW-DF2's simulation at 400 °C, on each nm². Only the largest amounts are given.", "doses": [{"dose": "MoCl5", "gases_given_off_less_taken_up": {"MoCl5(g)": -0.59, "MoCl4(g)": 0.59, "Cl2(g)": 0.27, "Zn(C2H5)Cl(g)": 0.044}, "left_after_its_purge": {"C2*": 6.7, "C*": 0.86}}, {"dose": "Zn(C2H5)2", "gases_given_off_less_taken_up": {"C2H4(g)": 3.1, "Zn(C2H5)2(g)": -3.1, "Zn(g)": 3.1, "C2H6(g)": 3.1, "H2(g)": 0.033}, "left_after_its_purge": {"C2*": 6.7, "C*": 0.86}}]}, "simulated_window_up_to_400_°C": {"rev-vdW-DF2": "none", "r²SCAN+rVV10": "none", "optB88-vdW": "none", "RPBE": "none", "agreement": "No functional has one.", "rev-vdW-DF2, if every adsorbate crowds every other": "none", "rev-vdW-DF2, if the steps whose tops weren't found have no barrier": "none", "rev-vdW-DF2, if a metal atom can join or leave the film with one halogen, as at a kink": "none"}}